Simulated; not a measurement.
{"formula": "SmPdPb", "space_group": "P-62m", "property": "Bader charges", "method": {"name": "r²SCAN, with Bader's analysis of the density", "program": "our DFT code", "known_error": "In our tests on ten compounds of lanthanides with 4f in the core, our DFT code's charge on the lanthanide was 0.03 to 0.08 e higher than VASP's, and no other element's differed by more."}, "notes": ["Sites are numbered by element in the order of the structure's list, and are given only where an element's atoms differ by 0.05 e or more.", "A Bader charge is not an oxidation state: in a salt it's usually smaller, and in an alloy it also counts how the atoms share the space.", "Our own script averages the atoms' charges, and gives any maximum of the density on a bond between two like atoms of a non-metal or metalloid to those atoms.", "Electrons between the atoms, as in an electride, count as an atom's unless the density has a maximum there.", "The values leave out spin–orbit coupling.", "The remaining notes are on the crystal's structure and ground state.", "Sm is calculated as trivalent, with its 4f electrons held in the core, so their moment and levels are left out. Its PAW file is pslibrary's, regenerated with an added f projector that was set by agreement with VASP.", "The ground state's values with spin–orbit coupling are our DFT code's without it, plus the changes that VASP finds in r²SCAN, since our DFT code can't add it with our PAW files that hold 4f electrons in the core."], "caution": "The crystal's structure or ground state is in some doubt; see the notes after the results.", "structure": {"cell": {"a": 7.745, "c": 4.055}, "sites": [["Sm", "3f", 0.406, 0, 0], ["Pd", "1a", 0, 0, 0], ["Pd", "2d", "1/3", "2/3", 0.5], ["Pb", "3g", 0.7397, 0, 0.5]], "relaxed_in": "r²SCAN", "starting_structure": "a calculated one from the Materials Project"}, "values": {"mean_charges_e": {"Sm": 1.52, "Pd": -1.1, "Pb": -0.42}, "charges_of_unlike_sites_e": {"Pd1": -0.81, "Pd2": -1.25}, "mean_basin_volumes_Å3": {"Sm": 19.5, "Pd": 23.7, "Pb": 27.0}}, "ground_state": {"method": "r²SCAN", "program": "our DFT code", "energy_above_hull_meV_per_atom": 0, "magnetic_order_without_4f_moments": "none"}, "notes_on_the_results": {"notes": ["The remaining notes are on the crystal's structure and ground state.", "Only estimates put some other structures of this formula higher, so one may still be lower. They rest partly on a stored DFT result in VASP's r²SCAN, shifted by a fit to the scale of our DFT code's r²SCAN, and partly on a structure that a learned potential relaxed, and DFT didn't."]}, "run_times": {"this_property": ["Our DFT code, r²SCAN single point with Bader charges (9 atoms, 588 k-points): 42 s on 4 vCPUs (AMD EPYC)."]}}